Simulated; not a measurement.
{"formula": "Cr2GaC", "space_group": "P6_3/mmc", "property": "relaxed structure and formation energy", "method": {"name": "r²SCAN", "program": "dft", "known_error": "On magnetic metals in our tests, it missed measured formation enthalpies by 0.08 eV per atom and volumes by 2% on average. Its competing phases and elements may have used any of our builds. Put on one zero, their energies agreed within 0.13 meV per atom in nine of ten, but about one magnetic run in fifty ended in another state."}, "notes": ["A learned potential took the relaxation's first steps, and DFT finished it. No distortion of lower symmetry was looked for, except any that an order of spins or orbitals brings, so the crystal may be unstable against one.", "The hull is built from a list of measured and predicted phases of these elements, in the same method. Most of those were relaxed by a learned potential and then loosely by DFT, which in a few left the potential's cell as it was.", "In our tests the cohesive energies of 22 transition metals missed by 0.4 eV per atom on average, and a compound carries its elements' errors in proportion.", "The states at the Fermi level are averaged over about 0.1 eV.", "Our list of phases has no other structure of this formula, so none was compared.", "r²SCAN puts the magnetic metals Cr, Fe and Co too low in energy beside many of their compounds, so one that has been made can seem unstable, most of all where that element is among its competing phases. In our tests, the formation energies of CoSb, Co₂P, Zr₂Co, HfCo₂, FeGe, FeSi and Cr₃Si lay about 0.1 to 0.2 eV per atom above measured ones, but those of Pt's alloys with Cr or Fe (CrPt₃, FePt, FePt₃ and Fe₃Pt) lay about as far below.", "r²SCAN can give a metal moments that are too large, or that the real one lacks, and can choose the wrong order."], "values": {"formation_energy_eV_per_atom": -0.105, "energy_above_hull_meV_per_atom": 0, "cohesive_energy_eV_per_atom": 4.46, "band_gap_eV": 0.0, "states_at_fermi_level_per_eV_per_atom": 0.37, "unenhanced_sommerfeld_coefficient_mJ_per_K2_per_mol_of_atoms": 0.87, "density_g_per_cm3": 6.5, "volume_Å3_per_atom": 11.86, "magnetic_order": "antiferromagnetic", "kind_of_order_is_decided_in_this_method": true, "net_moment_μB_per_formula_unit": 0.0, "dimensions_of_bonding": 3, "is_polar": false, "nearest_neighbours_Å": {"Cr–C": 2.0, "Cr–Ga": 2.69}, "neighbours": {"Cr": "3 C at 2.00 Å, 3 Ga at 2.69 Å and 9 Cr (3 at 2.69 and 6 at 2.96 Å)", "Ga": "6 Cr at 2.69 Å and 6 Ga at 2.96 Å [anticuboctahedron]", "C": "6 Cr at 2.00 Å [CCr₆ octahedron, angles 85 to 95°]"}, "lowest_mixture_of_other_formulas": [{"formula": "Cr4Ga", "space_group": "I4/m", "share_of_atoms": 0.417, "formation_energy_eV_per_atom": -0.062, "structure_is_from": "Alexandria"}, {"formula": "CrGa", "space_group": "P4/mmm", "share_of_atoms": 0.333, "formation_energy_eV_per_atom": -0.126, "structure_is_by_analogy": true}, {"formula": "C", "share_of_atoms": 0.25}], "energy_above_that_mixture_meV_per_atom": -37}, "measured": ["The measured bulk modulus is 188 GPa, by x-ray diffraction under pressure, on a polycrystal (Manoun et al., Journal of Alloys and Compounds, 2010).", "Measured: Sommerfeld coefficient 5.062 mJ/(K²·mol of atoms) (Cr2AlC type, specific heat).", "Measured: band gap 0 eV (Cr2AlC type, a metal, no gap).", "Measured: density 6.81 g/cm³ (theoretical density from lattice parameters)."], "structure": {"cell": {"a": 2.963, "c": 12.474}, "sites": [["Cr", "4f", "1/3", "2/3", 0.5834], ["Ga", "2c", "1/3", "2/3", 0.25], ["C", "2a", 0, 0, 0]], "relaxed_in": "r²SCAN", "before_relaxation": {"source": "a calculated one from the Materials Project", "space_group": "P6_3/mmc", "cell": {"a": 2.843, "c": 12.421}, "sites": [["Cr", "4f", "1/3", "2/3", 0.5855], ["Ga", "2c", "1/3", "2/3", 0.25], ["C", "2a", 0, 0, 0]]}}, "notes_on_the_results": {"notes": ["Through its 3 C, Cr shares edges with 3 Cr, and corners with 9 Cr (Cr–C–Cr 95 to 180°). That count leaves out Ga.", "The formation energy is relative to antiferromagnetic bcc Cr, α-Ga and graphite."]}, "run_times": {"relaxation_and_ground_state": ["r²SCAN single point, 17 runs (8 atoms): from 6 s (128 k-points, spin-polarised) to 20 s (1,156 k-points, spin-polarised) on 4 vCPUs (AMD EPYC), summing to 3.7 min.", "r²SCAN single point, 5 runs (16 atoms, spin-polarised, light settings): from 6 s (294 k-points) to 20 s (392 k-points) on 16 vCPUs (AMD EPYC), summing to 61 s.", "r²SCAN relaxation (8 atoms, 507 k-points, spin-polarised, 9 steps): 27 s on 4 vCPUs (Intel Xeon 6975P-C).", "r²SCAN relaxation, 6 runs (spin-polarised): from 11 s (8 atoms, 507 k-points, 5 steps) to 26 s (16 atoms, 216 k-points, 7 steps) on 16 vCPUs (AMD EPYC), summing to 92 s.", "r²SCAN relaxation, with its SCF unconverged, 2 runs (8 atoms, 507 k-points, spin-polarised): 39 to 58 s each on 16 vCPUs (AMD EPYC).", "r²SCAN relaxation, 2 runs (8 atoms, 507 k-points, spin-polarised): 70 s (5 steps) and 3.0 min (6 steps) on 16 vCPUs (AMD EPYC).", "r²SCAN single point with band energies (8 atoms, 1,156 k-points, bands at 216 k-points, spin-polarised): 17 s on 16 vCPUs (AMD EPYC).", "Together these used 2.6 vCPU-hours."]}}